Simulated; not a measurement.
{"formula": "Mn5Ga3", "space_group": "Cmmm", "property": "barrier to an atom's migration", "of": {"atom": "Mn", "mechanism": "vacancy", "path": "the easiest"}, "method": {"name": "r²SCAN in a supercell, on paths from nudged elastic bands in the learned potential PET-OMat", "program": "The DFT code, with UPET 0.3.1 and ASE 3.30 for the paths", "known_error": "For vacancies in eight pure metals in our tests, plain r²SCAN missed measured barriers by 0.12 eV on average."}, "notes": ["The barrier is the least energy, above the lowest form of one isolated vacancy, at which the hops that were found join into an endless path. The energy to make the vacancy, its binding to other defects, and zero-point motion are left out.", "The supercell has 64 atoms and repeats every 10.7 Å, with the crystal's lattice held. The vacancy is neutral, since the crystal is a metal.", "The potential's own figures come from structures that the learned potential PET-OMat relaxed and DFT didn't. The potential was trained on PBE.", "Only hops between Mn's own sites were tried, though in an alloy a path through another element's may be lower.", "The limiting hop is that of DFT's path, and needn't be the one that sets the potential's own barrier.", "An element's sites are numbered in the order in which the structure lists them.", "The search follows a limited number of forms and hops, and can miss a lower path.", "Fixed settings of the search for hops, unless a run says otherwise: BFGS relaxes the defect's forms to 0.015 eV/Å or for 150 steps, whichever comes first. Each hop is first relaxed halfway along, in up to 5 of the roomiest ways past the atoms in between. Only hops that may bear on a barrier, and a few more, get a band, by one of those ways. Another way gets one only if its middle lies below that band's top, so a lower way can be missed. A band starts with 5 to 9 images between its ends, and has springs of 1 eV/Å² and the improved tangent. FIRE moves it to 0.3 eV/Å or for 25 steps, and then, with its top image climbing and looser limits for the others, to 0.04 eV/Å or for 80 steps. A band that passes a resting place is split there. A top image that hasn't settled is then moved on its own, by BFGS. A hop is given up if its ends relax to other places, if over 0.12 eV/Å is left on its top image, or if an atom jumps over 2.2 Å between images. In a larger cell BFGS relaxes each form and saddle to 0.01 eV/Å or for 110 steps, with a saddle kept from moving along its unstable mode, or along its band if none is found. It counts as lost there if its fastest atom's distance to one of its 4 nearest neighbours changes by over 0.3 Å. Any band still running 120 minutes into the search is stopped, and so is any relaxation at 180 minutes.", "Fixed settings of the denser bands in PET-OMat: up to 12 hops that still have no saddle, and may decide the easiest path or the barrier that was asked for, get such bands from two starts, and keep the lower. Those have 7 to 35 images between their ends, whatever number the run has set, and springs of 5 eV/Å². FIRE moves them whole for up to 250 steps, and only then do their top images climb, by BFGS. They are given up 220 minutes into the search, and in this potential the search's other two limits on time are 180 minutes longer than usual.", "Fixed settings of DFT's correction of a hop: it takes up to 10 quasi-Newton steps, which start from the potential's force constants and move no atom over 0.2 Å. They end once the next is predicted to change the energy by under 0.02 eV, or 0.06 after the last that is allowed, and that change is added. A saddle whose first forces reach 0.15 eV/Å (rms) is also tested by a step off it, if any step is left.", "The remaining notes are on the crystal's structure and ground state.", "A non-collinear magnetic order, of which none was calculated, may be lower.", "r²SCAN can give a metal moments that are too large, or that the real one lacks, and can choose the wrong order.", "r²SCAN's large moments on Mn made several metals' volumes over 5% too large in our tests."], "caution": "Some of these results are doubtful; see the notes after them.", "structure": {"cell": {"a": 7.321, "b": 7.878, "c": 3.927}, "sites": [["Mn", "2a", 0, 0, 0], ["Mn", "4e", 0.25, 0.25, 0], ["Mn", "4h", 0.2567, 0, 0.5], ["Ga", "2b", 0.5, 0, 0], ["Ga", "4j", 0, 0.2375, 0.5]], "relaxed_in": "r²SCAN", "starting_structure": "a calculated one from the Alexandria database"}, "values": {"barrier_eV": 0.99, "path_crosses_the_crystal": "in the bc plane", "hops_calculated_in_DFT": [{"between": "Mn2 and Mn3", "length_Å": 2.78, "direction": "along ⟨012⟩", "saddle_above_the_lowest_form_eV": 0.99}, {"between": "Mn3 and Mn1", "length_Å": 2.72, "direction": "along ⟨102⟩", "saddle_above_the_lowest_form_eV": 1.18}, {"between": "Mn2 and Mn1", "length_Å": 2.69, "direction": "along ⟨110⟩", "saddle_above_the_lowest_form_eV": 1.23}], "energy_above_the_lowest_form_eV": {"Mn2": 0.0, "Mn3": 0.09, "Mn1": 0.45}, "neighbours_of_the_moving_atom": {"at_the_limiting_saddle": "3 Ga at 2.48 to 2.52 Å and 3 Mn at 2.59 to 2.99 Å", "nearest_other_atom_there": "Mn at 3.05 Å", "nearest_Ga_there_had_they_not_moved": "2.22 to 2.34 Å", "nearest_Ga_when_it_is_on_its_lattice_site": "6 at 2.65 to 2.73 Å"}, "by_the_learned_potential_alone": {"barrier_without_size_correction_eV": 0.93, "energies_along_the_limiting_hop_without_size_correction_eV": [0.05, 0.31, 0.78, 0.99, 0.74, 0.26, 0.0], "limiting_hop_bows_by_Å": 0.1}}, "ground_state": {"method": "r²SCAN", "program": "dft", "energy_above_hull_meV_per_atom": 25, "magnetic_order": "antiferromagnetic"}, "notes_on_the_results": {"notes": ["As the potential relaxes it in this supercell, without DFT, the vacancy is lowest at Mn3. It is 0.05 eV higher at Mn2 and 0.13 eV higher at Mn1.", "The potential's figures are counted from its own lowest form, which it puts 0.05 eV below the one that is lowest in r²SCAN.", "The barrier isn't corrected for the strain between the defect and its periodic copies, which is often worth 0.1 eV. The potential's correction, from a cell of 320 atoms (15.8 Å), wasn't applied, since the potential misses r²SCAN's energy for a form or saddle here by over 0.2 eV. The potential's own barrier is about the same in both cells, at 0.93 and 0.90 eV.", "The supercell's net moment is 2.1 μB with the vacancy at rest, and 0.9 at the saddle, where the moving Mn has 3.8. Each was started from one pattern of spins, and other states of the spins or orbitals, which weren't searched, could shift the barrier. Hops that differ only in the spins of their two sites count as one, so another of them may be lower.", "On the potential's vacancy and saddle, r²SCAN found forces of 0.29 eV/Å (rms). Relaxing them in r²SCAN moved atoms by up to 0.13 Å. That took 2 steps for the vacancy and 3 steps for the saddle.", "Of 11 candidate hops, the potential has a finished band for 3. Those with no finished band include one from Mn2 to Mn2, of 3.94 Å along b, whose roughly relaxed middle lies at 2.29 eV.", "Joining hops into one network in all three directions takes 1.23 eV, by a calculation that rests partly on structures which only the potential relaxed.", "For such a defect a potential can be much farther from DFT than for a simple ion in a salt. To the potential this lattice is stretched, with a mean tension of 6.7 GPa, which can shift its own values. PET-OMat takes no spins as input, and learned mostly from parallel ones.", "In the supercell the potential has 0.93 eV for the saddle that limits its own easiest path, and on the same structures, with no atom moved, a second potential, MACE-MPA-0, has 0.83 eV.", "The remaining notes are on the crystal's structure and ground state.", "In its magnetic order, a distortion shifts atoms by up to 0.09 Å, which is averaged out in the structure that is given."]}, "run_times": {"this_property": ["The learned potential PET-OMat, relaxations and nudged elastic bands for a vacancy's hops, then single points of the smaller cell in MACE-MPA-0 (63 atoms, at least 3 paths, minima and saddles relaxed again with 319 atoms): 2.5 min on 16 vCPUs (AMD EPYC).", "The learned potential PET-OMat, finite-difference Hessian to precondition DFT's steps, 6 runs (63 atoms): 33 to 46 s each on 4 vCPUs (AMD EPYC), summing to 4.2 min.", "r²SCAN single point, 22 runs (63 atoms, 4×4×4 k-mesh, spin-polarised): 2.2 to 7.5 min each on 16 vCPUs (AMD EPYC), summing to 88 min.", "Together these used 24 vCPU-hours."]}}